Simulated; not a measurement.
{"formula": "Hf3Co6Si2", "space_group": "Im-3m", "property": "magnetocrystalline anisotropy and orbital moments", "method": {"name": "r²SCAN with spin–orbit coupling, by second variation with a local stand-in for r²SCAN's exchange–correlation kernel in the spins' response", "program": "dft", "known_error": "We haven't tested its orbital moments against measurements."}, "notes": ["Orbital moments are means over a site's atoms, within atomic spheres, in second variation, and positive where parallel to the atom's spin.", "The finest k-mesh has 125 points, with 162 empty bands and a smearing of 0.1 eV.", "The remaining notes are on the crystal's structure and ground state.", "r²SCAN puts the magnetic metals Cr, Fe and Co too low in energy beside many of their compounds, so one that has been made can seem unstable, most of all where that element is among its competing phases.", "r²SCAN can give a metal moments that are too large, or that the real one lacks, and can choose the wrong order."], "structure": {"cell": {"a": 8.364}, "sites": [["Hf", "12e", 0.2805, 0, 0], ["Co", "24h", 0, 0.3403, 0.3403], ["Si", "8c", 0.25, 0.25, 0.25]], "relaxed_in": "r²SCAN", "starting_structure": "a calculated one from the Alexandria database"}, "values": {"anisotropy_constant_MJ_per_m3": null, "spin_magnetisation_T": 0.35, "orbital_moments_μB": {"spins along a": {"Hf": -0.016, "Co": 0.053}}}, "ground_state": {"method": "r²SCAN", "program": "dft", "energy_above_hull_meV_per_atom": 52, "magnetic_order": "ferromagnetic"}, "notes_on_the_results": {"notes": ["Spin–orbit coupling is added to the collinear state by second variation. In r²SCAN the spin moments within atomic spheres are Hf −0.15, Co 0.97 μB.", "The crystal and its order are cubic, so to second order in the coupling no direction is favoured. The fourth-order constant that is left isn't calculated. In a metal it is usually some hundredths of a MJ/m³, but can be much more where an atom has a large orbital moment."]}, "run_times": {"this_property": ["r²SCAN single point with force-theorem magnetic anisotropy (22 atoms, 5×5×5 k-mesh, spin-polarised): 28 s on 16 vCPUs (AMD EPYC)."]}}